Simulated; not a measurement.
{"film": "Rh", "face": "Rh(111)", "precursor": "Rh(CH2CHCH2)(CO)2", "co_reactants": ["NH3"], "about": "A calculated cycle of thermal atomic layer deposition (ALD), in growth on one face of the film itself, so it says nothing of nucleation on another material. Its values are calculated, and use a measurement only where they say so. The precursor and the process may never have been tried, and volatility wasn't calculated. * marks an adsorbed species, (g) a gas and (s) a solid. Formulas show which atoms are joined, and no multiple bonds.", "caveat": "In rev-vdW-DF2's tests of this slab with Cl, CO and an adatom, a finer k-mesh than the energies' moved an energy of adsorption by up to 0.01 eV (0.6%), a wider cell (where the site was the same) by 0.04 eV (2.1%), and more held layers by 0.06 eV (3.0%), where the percentages are of those energies' mean size. The clean slab has no moment in rev-vdW-DF2, but r²SCAN+rVV10 has a magnetic state that is 3 meV an atom lower, which isn't used.", "series": ["Thermal ALD on Rh(111) with NH3, in which the metal's precursor changes", "Thermal ALD on Rh(111) from Rh(CH2CHCH2)(CO)2, in which the co-reactant changes", "Thermal ALD from Rh(CH2CHCH2)(CO)2 and NH3, in which the film or its face changes"], "conditions": "Rh(CH2CHCH2)(CO)2 at 10 Pa for 2 s, then NH3 at 100 Pa for 10 s, each followed by 5 s in vacuum.", "method": {"slab": "The slab was cut from the crystal at rev-vdW-DF2's lattice (a = 3.811 Å), and is 6.6 Å thick, with its lowest 50% of atoms held.", "dft": "Plane-wave PAW DFT in our DFT code. Each adsorbed fragment and each step was calculated alone on a slab about 11 to 14 Å wide. Learned potentials proposed poses and paths, and rev-vdW-DF2 gave the structures and the adsorbates' harmonic vibrations. r²SCAN+rVV10, optB88-vdW and RPBE are single points on those. optB88-vdW is close kin to rev-vdW-DF2, so their agreement shows little. RPBE has no dispersion, and can leave a molecule unbound on those structures, which acts as a false barrier to its landing, so its kinetics means little for bulky precursors.", "network": "The steps were listed by rule: the loss of each ligand, the scissions of small fragments, chosen transfers of H and of ligands, and the ways to volatile products. A step outside that list may be faster. A metal complex or silane that any of our cycles doses is taken only in the pose in which it lands, even where a step makes it on the face. Some have a form that is lower by 0.2 to about 2 eV, so such a step can be far too slow. A larger ligand breaks down only by the one or two routes that a rough search with the learned potential PET-MAD found easiest, and takes H in one order. That choice matters: for one Ru precursor, adding other cycles' carbon fragments cut the growth 7 to 600 times, and the precursor's own deposition thousands of times.", "rates": "Harmonic transition-state theory, on the adsorbates' own modes less a saddle's lowest, with those under 50 cm⁻¹ raised to that, and ideal gases with their full entropy. There's no tunnelling, and equivalent paths count once. Diffusion and a molecule's landing in its adsorbed state are assumed to have no barrier. An atom joins or leaves a solid, with no barrier, as a bare adatom. On a flat face a lone one usually lies well above the solid, so the last ligand may leave more easily at a real step or island. A metal atom can also do so with one of the face's O, as at a kink, and in a further run with one halogen. Either can give etching, which may or may not be real. Where DFT's layers of a compound film's own elements, or of Al or Zn, gather into islands, atoms also pass straight between those and the solids, which can speed etching as well as growth, though a step's values are a lone adatom's. Other atoms first have to leave theirs.", "simulation": "Our own mean-field rate equations, with 15 sites a nm² and nothing fitted to measurements, ran from the clean face for up to 100 cycles. Residues can go on building up for thousands, so even a growth that isn't marked as still changing may later fall, or stop. By-products never return, one with a metal, Si or B but no C or H leaves no faster than its vapour pressure in that functional allows (where it isn't also a reactant, and the calculated solids and 100 Pa of O2 can make it up; RPBE's is often many powers of ten above the others', and can give false etching), and the face keeps its structure. In a cycle, residues stay on top and block the face, and a solid that their chemical potentials favour is only noted. The precursor was also run by itself, on the steps that all its cycles on this face share, and once more with its metal's carbides, nitrides, oxides and phosphides free to grow and one atomic layer of the film within reach. Any carbon of its own can also become graphite, with no barrier, in a third such run, and in no other. In those three its own O, and its N except on a nitride, are crowded as its other fragments are. No other solid has a surface of its own, so the model can miss the growth of an oxide that ends a real window. The cycles ended sooner only where they repeated exactly, or were very slow to integrate. Any others are marked as still changing if their deposit varied by over 5% plus 0.005 atoms a nm² in the last 30, unless they swing. A swing's mean can depend on the time steps. Bare foreign adatoms that are under 1e-20 a site name no solid, unless the face also holds islands of them, or bare carbon chains.", "crowding": "A fragment's binding weakens as in DFT's layers of it, or of one with the same two or more atoms other than H, and steeply beyond the densest, which a small cell can make too sharp for a large ligand. Any other, and NH3, is raised by the layer's spreading pressure times its van der Waals footprint, and if it's volatile by at most its binding. Any attraction in DFT's layers is left out, unless single atoms gather into islands. A gas with a calculated vapour pressure counts as volatile above 1e-4 Pa, a sharp switch that can itself start or stop the growth. Only this cycle's own layers lend their curves, so another cycle on this face may crowd the same fragment differently. A molecule that may lie on top of the layer takes almost no room, so one that evaporates slowly can pile up past a layer. A metal complex's saddle is raised as its reactants are, and any other by the mean of its two sides. There are no hydrogen bonds between unlike species, so NH3 and H2O are hindered too much. In 5678 of our rev-vdW-DF2 calculations of a fragment or a saddle in a layer of another, made after this rule was chosen, the mean rise was 0.52 eV, and 0.80 eV by this rule, whose mean error was 0.50 eV (77% of the rises' mean size). 40% of those layers were of O, CO, Cl or F, and 75% on pure metals. A full layer can jam, since a step's products need their whole size in it, which can give a false lack of growth. Growth can be very sensitive to those sizes: making one residue 7% smaller cut one cycle's a hundredfold, and giving fragments that differ only in H their own sizes, in place of one, moved some onsets by over 200 K, in several functionals alike. The model also assumes that H crowds only H, that bare metal atoms crowd only each other, that a co-reactant's own O, N, halogen, Si, B, Al or Zn species crowd only each other (but for O beside a halide or oxide precursor), and that all the rest crowd each other. In DFT's layers those groups do crowd each other. The assumption stands in for a real layer's defects and for reactions on top of it, so the groups' amounts can add up to more than a real face holds. One further run has a single group. Where a layer was calculated in two cells, and its lone fragment binds more strongly in the wider one than in the narrower, that gain is left out, as is any smaller repulsion."}, "checks_against_measurements": ["This model missed our pass mark against published processes (70% of each outcome right, and temperatures within 50 K, better than guessing their median and 75% in order). So did an earlier version, whose cases guided its changes. It ran at its own doses, on flat faces, and is fitted to no case, but wasn't built blind to any. Growth counted, self-limited or not, at any temperature that the paper tried, unless one foreign solid stayed favoured. The figures are rev-vdW-DF2's. Its new cases are too few for a pass. Of 6 processes that grew the metal, it grew it in 3, but all of those are just old cases with one more dose. In 6 that grew an oxide or a nitride, it grew no metal, but nothing else either. For 7 precursors, its temperatures of decomposition were a mean 219 K from the published ones (42% of the absolute temperature; +162 K with its sign), or 120 K (23%; +40 K) if their carbon can become graphite, against 85 K for guessing their median. Many of the published ones are only upper bounds, and one is disputed. On the old cases, which are no test of the changes, it grew the metal in 19 of the 24 that did (RPBE in 4, and rev-vdW-DF2 in 2 if every adsorbate crowds every other), and wrongly in 3 of the 11 that didn't. It was off by 78 K (16%; +58 K) in 18 lowest reported temperatures of growth, against 47 K for guessing, and by 267 K (50%; +255 K) in 8 of decomposition, or 126 K (24%; +37 K) with graphite, against 86 K. Temperatures outside 50 to 650 °C count as those ends, and without graphite 9 of the 15 precursors didn't decompose below 650 °C. Most of the processes that grew the metal burn the ligands of Ru, Rh or Ir, and none confirms the model's growth from a chloride, or of a silicide or an aluminide.", "Against the tabulated enthalpies of 26 whole reactions of 12 precursors (halides, carbonyls and RuO₄), for each molecule of precursor, the mean absolute error was 1.57 eV (47% of the mean size) in rev-vdW-DF2, 1.59 (47%) in r²SCAN+rVV10, 1.94 (57%) in optB88-vdW and 1.76 (52%) in RPBE. Every one was too far uphill in every method, so the methods' spread doesn't show this error. VASP repeated three of them in all but RPBE, and was a further 0.05 to 0.36 eV uphill (2% to 13% of the error). In rev-vdW-DF2, 93 differences between them of over 0.3 eV (5.1 on average) were 15% off, and 95% had the right sign. So rev-vdW-DF2 missed our pass mark (0.5 eV and 15%). For 3 that burn two precursors' ligands, the mean absolute error was 5.53 eV (8.9% of the mean size) in rev-vdW-DF2, 4.46 (7.1%) in r²SCAN+rVV10, 5.67 (9.1%) in optB88-vdW and 4.88 (7.8%) in RPBE. So rev-vdW-DF2 missed our pass mark (the same).", "Against 15 barriers of small molecules on Ru, Rh, Ir and NiAl, derived from measurements (three are those of functionals that match molecular beams, one of them RPBE), the mean absolute error was 0.41 eV (46% of the mean size) in rev-vdW-DF2, 0.50 (55%) in r²SCAN+rVV10, 0.35 (39%) in optB88-vdW and 0.16 (18%) in RPBE. On average rev-vdW-DF2 put the 7 from the gas 0.56 eV (77%) too low, the 5 splittings on the surface 0.29 eV (31%) too low and the 3 recombinations 0.28 eV (22%) too high. In rev-vdW-DF2, 29 differences between them of over 0.2 eV (0.87 on average) were 58% off, and 86% had the right sign. So rev-vdW-DF2 missed our pass mark (0.2 eV and 25%, with differences under 50% off and 85% right in sign). RPBE met it. Trends between faces are barely tested. No measured case had a halogen, a precursor or a large ligand, or was on Mo or a silicide.", "Against 9 binding energies of H, O and small molecules on Ru, Rh and Ir, derived from measurements, the mean absolute error was 0.33 eV (29% of the mean size) in rev-vdW-DF2, 0.49 (43%) in r²SCAN+rVV10, 0.33 (29%) in optB88-vdW and 0.29 (25%) in RPBE. In rev-vdW-DF2, all of them were too strong. RPBE's error is mostly that of NH₃ and two alkanes, which it binds too weakly or not at all. In rev-vdW-DF2, 7 differences between them of over 0.2 eV (0.61 on average) were 25% off, and 100% had the right sign. So rev-vdW-DF2 missed our pass mark (0.2 eV and 25%, with differences under 50% off and 85% right in sign). Trends between faces are barely tested. No measured case had a halogen, a precursor or a large ligand, or was on Mo or a compound."], "this_network": {"fragments": 60, "steps": {"with a saddle": 98}, "layers": 17}, "how_steps_are_given": "Each functional's list is the reaction energy and the barrier (electronic, in eV), and log10 of the rate constant per second at 200, 300 and 400 °C. All are for the bare face, and count from reactants that lie apart, so crowding changes them. A rate is the constant times each reactant's coverage, and a landing's is for one site at its dose's pressure. The bonds and the prefactor are rev-vdW-DF2's, and the prefactor goes with the electronic barrier at 300 °C. The lists of fastest steps rank only scissions, chosen transfers and desorption, and not additions or most other reverse steps, which may be faster.", "cycle": {"simulation": "rev-vdW-DF2's at 225 °C", "outcome": "unlimited growth, with solid C favoured", "its last cycle's balance for each Rh atom, to two figures, without traces but with side reactions, which an endless supply of gas can make huge": "Rh(CH2CHCH2)(CO)2(g) + 0.058 NH3(g) → Rh(s) + 1.5 C2H2(g) + 2 CO(g) + 1.1 H2(g)", "doubt": "For its gases to leave at 225 °C, the model's crowding has to weaken their binding: C2H2's by at least 1.0 eV. On a real face they may stay, or react in another way.", "route": "One closed route along that cycle's net flows, for one unit of Rh. Others run beside it, so its net reaction needn't be the balance. On balance this route takes up no NH3.", "net": {"reaction": "Rh(CH2CHCH2)(CO)2(g) → Rh(s) + 3/2 C2H2(g) + 2 CO(g) + H2(g)", "electronic energy, and free energy at 200, 300 and 400 °C with each gas at 1 bar, in eV": {"rev-vdW-DF2": [4.58, 1.88, 1.4, 0.92], "r²SCAN+rVV10": [4.89, 2.19, 1.71, 1.23], "optB88-vdW": [4.47, 1.76, 1.28, 0.8], "RPBE": [4.52, 1.82, 1.34, 0.86]}, "agreement": "The functionals agree on the sign at 300 °C, where they differ by up to 0.43 eV, or 30% of its mean size.", "by_other_methods": {"about": "Enthalpy at 298 K, partly from measurement. The gases and the solid's free atoms are in each method, in Gaussians, with rev-vdW-DF2's vibrations. The atoms condense by their elements' measured enthalpies of sublimation (CRC Handbook, 2000), and a compound forms from its elements in rev-vdW-DF2. It has no spin–orbit coupling, whose lowering of a heavy atom would put deposition further downhill. No rate or simulation uses it. Against the tabulated enthalpies of 12 reductions of gaseous halides and oxides by H₂, the mean absolute error was 0.46 eV (20% of the mean size) in ωB97M-V, 0.55 (23%) in ωB97M(2) and 0.35 (15%) in CCSD(T). So ωB97M-V missed our pass mark (0.5 eV and 15%). On the 26 reactions by which the slabs' methods were checked, the mean absolute error was 0.72 eV (21% of the mean size) in ωB97M-V, 0.85 (25%) in ωB97M(2) and 0.32 (9.4%) in CCSD(T). On the 3 that burn ligands, the mean absolute error was 1.68 eV (2.7% of the mean size) in ωB97M-V, 1.68 (2.7%) in ωB97M(2) and 0.32 (2.1%) in CCSD(T) (on the 1 that gave a value). No scored case had Rh or Ir.", "enthalpy_at_25_°C_eV": {"CCSD(T)": 3.33, "ωB97M-V": 3.06, "ωB97M(2)": 3.64}}}, "doses": [{"dose": "Rh(CH2CHCH2)(CO)2", "sum": "Rh(CH2CHCH2)(CO)2(g) → Rh(s) + 3/2 C2H2(g) + 2 CO(g) + H2(g)", "steps": [{"step": "Rh(CH2CHCH2)(CO)2(g) → Rh(CH2CHCH2)(CO)2*", "rev-vdW-DF2": [-3.27, 0.0, 3.8, 3.7, 3.7], "r²SCAN+rVV10": [-3.78, 0.0, 3.8, 3.7, 3.7], "optB88-vdW": [-3.25, 0.0, 3.8, 3.7, 3.7], "RPBE": [-1.63, 0.0, 3.8, 3.7, 3.7]}, {"step": "Rh(CH2CHCH2)(CO)2* → Rh(CH2CHCH2)(CO)* + CO*", "rev-vdW-DF2": [-0.11, 0.25, 10.7, 11.1, 11.5], "r²SCAN+rVV10": [-0.1, 0.24, 10.8, 11.3, 11.6], "optB88-vdW": [-0.07, 0.26, 10.6, 11.1, 11.4], "RPBE": [-0.14, 0.22, 11.1, 11.5, 11.7], "bonds_at_the_saddle": "Rh–C 2.76 Å", "log10_prefactor": 13.4}, {"step": "Rh(CH2CHCH2)(CO)* → Rh(CH2CHCH2)* + CO*", "rev-vdW-DF2": [0.08, 0.19, 10.6, 11.0, 11.2], "r²SCAN+rVV10": [0.12, 0.2, 10.5, 10.9, 11.1], "optB88-vdW": [0.13, 0.2, 10.5, 10.9, 11.1], "RPBE": [0.06, 0.21, 10.4, 10.8, 11.1], "bonds_at_the_saddle": "Rh–O 3.15 Å", "log10_prefactor": 12.6}, {"step": "Rh(CH2CHCH2)* → Rh* + CH2CHCH2*", "rev-vdW-DF2": [0.16, 0.38, 8.5, 9.1, 9.5], "r²SCAN+rVV10": [0.1, 0.34, 9.0, 9.5, 9.8], "optB88-vdW": [0.17, 0.41, 8.1, 8.8, 9.2], "RPBE": [0.56, 0.82, 3.8, 5.2, 6.2], "bonds_at_the_saddle": "Rh–C 2.18 Å", "log10_prefactor": 12.4}, {"step": "CH2CHCH2* → CH2CHCH* + H*", "rev-vdW-DF2": [0.06, 0.53, 8.2, 9.0, 9.5], "r²SCAN+rVV10": [0.0, 0.5, 8.6, 9.3, 9.8], "optB88-vdW": [0.17, 0.66, 6.9, 7.9, 8.6], "RPBE": [0.19, 0.68, 6.7, 7.7, 8.4], "bonds_at_the_saddle": "C–H 1.60 Å", "log10_prefactor": 13.7}, {"step": "CH2CHCH* → CH2CHC* + H*", "rev-vdW-DF2": [-0.22, 0.32, 10.7, 11.1, 11.4], "r²SCAN+rVV10": [-0.28, 0.3, 10.9, 11.3, 11.5], "optB88-vdW": [-0.15, 0.4, 9.9, 10.4, 10.8], "RPBE": [-0.17, 0.38, 10.1, 10.6, 11.0], "bonds_at_the_saddle": "C–H 1.57 Å", "log10_prefactor": 13.9}, {"step": "CH2CHC* → CHCHC* + H*", "rev-vdW-DF2": [0.02, 0.55, 8.4, 9.2, 9.8], "r²SCAN+rVV10": [-0.09, 0.49, 9.1, 9.8, 10.3], "optB88-vdW": [0.13, 0.66, 7.2, 8.2, 9.0], "RPBE": [0.15, 0.68, 7.0, 8.1, 8.9], "bonds_at_the_saddle": "C–H 1.58 Å", "log10_prefactor": 14.1}, {"step": "CHCHC* → CHC* + CH*", "rev-vdW-DF2": [-0.07, 1.14, 2.0, 4.1, 5.5], "r²SCAN+rVV10": [-0.16, 1.19, 1.5, 3.6, 5.1], "optB88-vdW": [0.0, 1.17, 1.7, 3.8, 5.2], "RPBE": [-0.01, 1.18, 1.6, 3.7, 5.2], "bonds_at_the_saddle": "C–C 2.00 Å", "log10_prefactor": 14.1}, {"step": "CHC* + H* → C2H2*", "rev-vdW-DF2": [-0.27, 0.7, 6.0, 7.3, 8.3], "r²SCAN+rVV10": [-0.17, 0.75, 5.4, 6.8, 7.8], "optB88-vdW": [-0.4, 0.7, 6.0, 7.3, 8.3], "RPBE": [-0.39, 0.7, 6.0, 7.3, 8.2], "bonds_at_the_saddle": "C–H 1.61 Å", "log10_prefactor": 13.5}, {"step": "CO* → CO(g)", "times": "2", "rev-vdW-DF2": [2.1, 2.1, -5.7, -1.9, 0.7], "r²SCAN+rVV10": [2.3, 2.3, -7.8, -3.7, -0.8], "optB88-vdW": [2.0, 2.0, -4.6, -1.0, 1.5], "RPBE": [1.58, 1.58, -0.2, 2.7, 4.6], "log10_prefactor": 16.6}, {"step": "2 CH* → C2H2*", "times": "1/2", "rev-vdW-DF2": [0.46, 1.14, 0.6, 2.8, 4.3], "r²SCAN+rVV10": [0.57, 1.21, -0.1, 2.1, 3.7], "optB88-vdW": [0.4, 1.13, 0.7, 2.9, 4.4], "RPBE": [0.4, 1.13, 0.8, 2.9, 4.4], "bonds_at_the_saddle": "C–C 2.31 Å", "log10_prefactor": 12.8}, {"step": "C2H2* → C2H2(g)", "times": "3/2", "rev-vdW-DF2": [2.86, 2.86, -13.0, -7.8, -4.2], "r²SCAN+rVV10": [3.15, 3.15, -16.1, -10.4, -6.4], "optB88-vdW": [2.71, 2.71, -11.5, -6.6, -3.1], "RPBE": [2.1, 2.1, -5.0, -1.2, 1.5], "log10_prefactor": 17.3}, {"step": "2 H* → H2*, with no saddle by assumption", "note": "Many starts of H2* fell apart as they relaxed on the learned potential PET-MAD, so the simulation lets it split and rejoin with no saddle, beside any path that has one. DFT didn't test that.", "reaction_energy_eV": {"rev-vdW-DF2": 0.57, "r²SCAN+rVV10": 0.62, "optB88-vdW": 0.53, "RPBE": 0.53}}, {"step": "H2* → H2(g)", "rev-vdW-DF2": [0.47, 0.47, 9.4, 10.2, 10.7], "r²SCAN+rVV10": [0.65, 0.65, 7.4, 8.6, 9.3], "optB88-vdW": [0.39, 0.39, 10.3, 10.9, 11.3], "RPBE": [0.22, 0.22, 12.0, 12.3, 12.6], "log10_prefactor": 14.3}, {"step": "Rh* → Rh(s)", "reaction_energy_eV": {"rev-vdW-DF2": -1.55, "r²SCAN+rVV10": -1.62, "optB88-vdW": -1.47, "RPBE": -1.36}}]}]}, "competing_reactions": {"fastest_steps_of_each_reactant_and_ligand": {"Rh(CH2CHCH2)(CO)2*": [{"step": "Rh(CH2CHCH2)(CO)2* → Rh(CH2CHCH2)(CO)* + CO*", "values": "as above"}, {"step": "Rh(CH2CHCH2)(CO)2* → Rh(CO)2* + CH2CHCH2*", "note": "Its top is the highest of several saddles.", "rev-vdW-DF2": [-0.18, 0.53, 7.6, 8.4, 9.0], "r²SCAN+rVV10": [-0.3, 0.5, 7.9, 8.7, 9.2], "optB88-vdW": [-0.08, 0.61, 6.8, 7.8, 8.4], "RPBE": [0.23, 0.93, 3.4, 4.9, 6.0], "bonds_at_the_saddle": "Rh–C 2.20 Å", "log10_prefactor": 13.1}, {"step": "Rh(CH2CHCH2)(CO)2* → Rh(CH2CHCH)(CO)2* + H*", "rev-vdW-DF2": [-0.18, 0.69, 6.8, 7.7, 8.4], "r²SCAN+rVV10": [-0.32, 0.57, 8.0, 8.7, 9.3], "optB88-vdW": [-0.02, 0.89, 4.6, 5.9, 6.8], "RPBE": [0.27, 1.21, 1.2, 3.1, 4.5], "bonds_at_the_saddle": "C–H 1.56 Å", "log10_prefactor": 13.8}, {"step": "Rh(CH2CHCH2)(CO)2* → Rh(CH2CHCH2)(CO)2(g)", "rev-vdW-DF2": [3.27, 3.27, -15.7, -9.8, -5.7], "r²SCAN+rVV10": [3.78, 3.78, -21.2, -14.3, -9.5], "optB88-vdW": [3.25, 3.25, -15.5, -9.7, -5.5], "RPBE": [1.63, 1.63, 1.7, 4.6, 6.6], "log10_prefactor": 18.9}], "NH3*": [{"step": "NH3* → NH3(g)", "rev-vdW-DF2": [1.14, 1.14, 4.3, 6.2, 7.5], "r²SCAN+rVV10": [1.26, 1.26, 3.0, 5.1, 6.5], "optB88-vdW": [1.13, 1.13, 4.4, 6.2, 7.5], "RPBE": [0.59, 0.59, 10.1, 11.0, 11.6], "log10_prefactor": 16.2}, {"step": "NH3* + O* → NH2* + OH*", "rev-vdW-DF2": [0.42, 1.04, 2.2, 4.0, 5.2], "r²SCAN+rVV10": [0.34, 1.04, 2.1, 3.9, 5.2], "optB88-vdW": [0.44, 1.03, 2.2, 4.0, 5.3], "RPBE": [0.59, 1.06, 1.9, 3.7, 5.0], "bonds_at_the_saddle": "N–H 2.11 Å, H–O 0.99 Å", "log10_prefactor": 13.1}, {"step": "NH3* + NH* → 2 NH2*", "rev-vdW-DF2": [0.42, 1.15, 1.4, 3.3, 4.6], "r²SCAN+rVV10": [0.39, 1.19, 1.0, 2.9, 4.3], "optB88-vdW": [0.41, 1.15, 1.4, 3.3, 4.6], "RPBE": [0.48, 1.18, 1.1, 3.1, 4.4], "bonds_at_the_saddle": "N–H 1.21 Å, H–N 1.38 Å", "log10_prefactor": 13.4}, {"step": "NH3* → NH2* + H*", "rev-vdW-DF2": [0.13, 1.37, -0.7, 1.6, 3.2], "r²SCAN+rVV10": [0.05, 1.38, -0.8, 1.5, 3.1], "optB88-vdW": [0.19, 1.42, -1.3, 1.1, 2.7], "RPBE": [0.29, 1.52, -2.3, 0.2, 2.0], "bonds_at_the_saddle": "N–H 1.43 Å", "log10_prefactor": 13.6}], "CH2CHCH2*": [{"step": "CH2CHCH2* → CH2CHCH* + H*", "values": "as above"}], "CO*": [{"step": "CO* → CO(g)", "values": "as above"}, {"step": "CO* → C* + O*", "rev-vdW-DF2": [0.96, 2.8, -16.9, -11.8, -8.2], "r²SCAN+rVV10": [0.79, 2.83, -17.2, -12.1, -8.4], "optB88-vdW": [1.0, 2.84, -17.4, -12.2, -8.5], "RPBE": [1.24, 3.04, -19.5, -13.9, -10.0], "bonds_at_the_saddle": "C–O 1.86 Å", "log10_prefactor": 12.8}]}, "the_precursor_alone": {"about": "One dose and purge of the precursor on the clean face at 400 °C, in rev-vdW-DF2's simulation.", "gases_given_off_less_taken_up_per_nm2": {"CO(g)": 610, "C2H2(g)": 450, "H2(g)": 310, "Rh(CH2CHCH2)(CO)2(g)": -300, "CH3CHCH2(g)": 0.23}, "left_on_each_nm2": {"CCHC*": 3.6, "C2*": 0.52, "C*": 0.12}, "one_of_its_routes": "Rh(CH2CHCH2)(CO)2(g) → Rh(s) + 3/2 C2H2(g) + 2 CO(g) + H2(g)", "steps": [{"step": "Rh(CH2CHCH2)(CO)2(g) → Rh(CH2CHCH2)(CO)2*", "values": "as above"}, {"step": "Rh(CH2CHCH2)(CO)2* → Rh(CH2CHCH2)(CO)* + CO*", "values": "as above"}, {"step": "Rh(CH2CHCH2)(CO)* → Rh(CH2CHCH2)* + CO*", "values": "as above"}, {"step": "Rh(CH2CHCH2)* → Rh* + CH2CHCH2*", "values": "as above"}, {"step": "CH2CHCH2* → CH2CHCH* + H*", "values": "as above"}, {"step": "CH2CHCH* → CH2CHC* + H*", "values": "as above"}, {"step": "CH2CHC* → CHCHC* + H*", "values": "as above"}, {"step": "CHCHC* → CCHC* + H*", "rev-vdW-DF2": [0.23, 0.75, 6.4, 7.6, 8.4], "r²SCAN+rVV10": [0.19, 0.75, 6.4, 7.6, 8.4], "optB88-vdW": [0.32, 0.84, 5.5, 6.8, 7.8], "RPBE": [0.29, 0.81, 5.8, 7.1, 8.0], "bonds_at_the_saddle": "C–H 1.63 Å", "log10_prefactor": 14.2}, {"step": "CCHC* → CHC* + C*", "rev-vdW-DF2": [-0.02, 1.13, 2.1, 4.2, 5.6], "r²SCAN+rVV10": [-0.18, 1.13, 2.2, 4.2, 5.6], "optB88-vdW": [0.04, 1.13, 2.2, 4.2, 5.6], "RPBE": [0.07, 1.18, 1.6, 3.7, 5.2], "bonds_at_the_saddle": "C–C 2.15 Å", "log10_prefactor": 14.1}, {"step": "CHC* + H* → C2H2*", "values": "as above"}, {"step": "CO* → CO(g)", "times": "2", "values": "as above"}, {"step": "C* + H* → CH*", "rev-vdW-DF2": [-0.28, 0.74, 5.5, 6.9, 7.8], "r²SCAN+rVV10": [-0.17, 0.82, 4.7, 6.2, 7.3], "optB88-vdW": [-0.35, 0.74, 5.5, 6.9, 7.9], "RPBE": [-0.37, 0.73, 5.6, 7.0, 8.0], "bonds_at_the_saddle": "C–H 1.61 Å", "log10_prefactor": 13.4}, {"step": "2 CH* → C2H2*", "times": "1/2", "values": "as above"}, {"step": "C2H2* → C2H2(g)", "times": "3/2", "values": "as above"}, {"step": "2 H* → H2*, with no saddle by assumption", "values": "as above"}, {"step": "H2* → H2(g)", "values": "as above"}, {"step": "Rh* → Rh(s)", "values": "as above"}]}, "by_thermodynamics": {"about": "Each reactant's most favourable overall reaction by itself or with the film, whatever its rate, among the calculated solids and this network's gases, by rev-vdW-DF2's free energy at 300 °C.", "Rh(CH2CHCH2)(CO)2": {"reaction": "Rh(CH2CHCH2)(CO)2(g) → Rh(s) + 11/4 C(s) + CO2(g) + 5/4 CH4(g)", "electronic energy, and free energy at 200, 300 and 400 °C with each gas at 1 bar, in eV": {"rev-vdW-DF2": [-2.98, -3.39, -3.47, -3.55], "r²SCAN+rVV10": [-3.1, -3.51, -3.59, -3.67], "optB88-vdW": [-2.92, -3.33, -3.41, -3.49], "RPBE": [-2.18, -2.58, -2.67, -2.74]}, "agreement": "The functionals agree on the sign at 300 °C, where they differ by up to 0.92 eV, or 28% of its mean size."}, "NH3": {"reaction": "NH3(g) → 3/2 H2(g) + 1/2 N2(g)", "electronic energy, and free energy at 200, 300 and 400 °C with each gas at 1 bar, in eV": {"rev-vdW-DF2": [0.84, -0.01, -0.12, -0.24], "r²SCAN+rVV10": [0.99, 0.14, 0.03, -0.09], "optB88-vdW": [0.77, -0.08, -0.19, -0.31], "RPBE": [0.8, -0.05, -0.16, -0.28]}, "agreement": "The functionals disagree on the sign at 300 °C, where they differ by up to 0.22 eV, or 176% of its mean size."}}, "decomposition_in_the_gas": {"method": "Single points in Gaussian bases in our DFT code, on PBE0-D3(BJ) structures, for the single steps that a search with the learned potential OrbMol-v2 found likeliest. Saddles have transition-state theory's rates, and bonds that break without one a ceiling, from rejoining at every collision. The rates are for 10 Pa of the vapour in 100 Pa of N2, and are forward ones alone, so less is lost where the products rejoin. Surfaces, chains and routes of several steps aren't counted, and can be far faster. Against 5 measured rates of silanes' and aluminium alkyls' eliminations at high pressure, the rates were off by a mean factor of 18.1 in ωB97M-V, 19.8 in PBE0-D3(BJ) and 86.0 in r²SCAN-D4. As free-energy barriers, in ωB97M-V, 8 differences between them of over 0.2 eV (0.68 on average) were 29% off, and 100% had the right sign. So ωB97M-V missed our pass mark (tenfold, with differences under 50% off and 85% right in sign). No transition metal's rate was checked, nor the slowing at low pressure. These rates aren't in the simulation.", "Rh(CH2CHCH2)(CO)2": {"fastest_at_400_°C": "Rh(CH2CHCH2)(CO)2 → Rh(CH2CHCH2)(CO) + CO", "log10 of a ceiling on the calculated channels' forward rate per second at 200, 300 and 400 °C": {"ωB97M-V": [-1.3, 1.8, 3.7], "PBE0-D3(BJ)": [-3.8, 0.0, 2.5], "r²SCAN-D4": [-5.3, -1.3, 1.5], "ωB97M(2)": [-3.3, 0.4, 2.8], "CCSD(T)": [-2.2, 1.2, 3.3]}}, "NH3": {"fastest_at_400_°C": "NH3 → NH2 + H", "log10 of a ceiling on the calculated channels' forward rate per second at 200, 300 and 400 °C": {"ωB97M-V": [-38.2, -29.6, -23.6], "PBE0-D3(BJ)": [-36.8, -28.6, -22.7], "r²SCAN-D4": [-36.3, -28.1, -22.3], "ωB97M(2)": [-38.4, -29.8, -23.8], "CCSD(T)": [-37.9, -29.4, -23.5]}}}}, "simulated_growth": {"about": "Simulated every 25 °C. Growth is the metal's atoms a nm² in the last cycle, and counts from 0.15. It's unlimited, as in chemical vapour deposition, if it's over 30 or if a dose of the precursor by itself still deposits over a quarter as much after 200 to 1,900 s of it, on the shared steps, which lack any traps or routes that this cycle's add. That deposit may then still be changing, by tenfold or more. What one reactant deposits otherwise is named at about that share, and etching is a net loss of the metal. Such rates assume an endless supply of gas. Self-limited growth needn't be saturated, since the cycle may clear the residues that stop a reactant by itself. A window is where growth is self-limited, the metal's share of the deposit is within 9 at.% of the film's, the precursor doesn't go on depositing with its residues, and no foreign solid is named. One is named only if it's favoured at the end of every dose (in unlimited growth, of the precursor's), among the elements and the incomplete set of compounds, nearly all binary, that were calculated. The face also has to hold over one atom a nm² of each of its foreign elements, even if only in whole ligands, so a solid may be favoured within a window too. Of several, the one that gains most for each of its atoms is named, though another may be more stable. All four functionals put every checked deposition from a halide, a carbonyl or RuO4 too far uphill, by about half of its enthalpy's mean size, so a lack of growth, or etching, may be false even where they agree.", "doubt": "The precursor's carbon has no sink in the model's main runs, so any that stays shuts the face, and limits the growth by assumption. A lack of deposition by the precursor alone, or a window's upper end, is therefore no sign that it's stable. In the other limit, if its carbon can also become graphite with no barrier, which may be too easy, the precursor alone first goes on depositing at 200 °C in rev-vdW-DF2. Only bare C atoms and chains become graphite, so any other fragments can jam the face, and delay that by over 100 K.", "rev-vdW-DF2": {"outcomes": {"50 to 200 °C": "no growth of Rh, with solid C favoured", "225 to 650 °C": "unlimited growth, with solid C favoured"}, "°C": [100, 150, 200, 250, 300, 350, 400], "Rh in a cycle": [0, 0.0097, 0.053, 1.2, 15, 81, 300], "Rh from the precursor alone, with no sink for its carbon": [0, 0, 0.053, 1.2, 13, 77, 300], "Rh from the precursor alone, if its residues can form solids, and its carbon graphite, with no barrier": [0, 0, 4.1, 6.1, 40, 430, 3400], "C left in broken ligands by its first dose": [7.2, 12, 12, 12, 12, 12, 12], "at_200_°C_where_the_cycles_give_no_growth": {"left_on_each_nm2": {"N*": 7.2, "CCHC*": 4.0}, "most_limiting_step": "CCHC* → CHC* + C*, in the dose and purge of Rh(CH2CHCH2)(CO)2. Its barrier on the bare face is 1.13 eV. Made ten times faster both ways, it raises the growth a few cycles later from 0.053 to 0.12, the most of 15 tried that pile up no residue. Over the last 20 of 200 more cycles the mean growth is 0.12 with that haste, and 0.052 without."}}, "r²SCAN+rVV10": {"outcomes": {"50 to 200 °C": "no growth of Rh, with solid C favoured", "225 to 650 °C": "unlimited growth, with solid C favoured"}, "°C": [100, 150, 200, 250, 300, 350, 400], "Rh in a cycle": [0.0061, 0, 0.078, 0.55, 6.6, 51, 220], "Rh from the precursor alone, with no sink for its carbon": [0.009, 0, 0.043, 0.53, 6.2, 46, 220], "Rh from the precursor alone, if its residues can form solids, and its carbon graphite, with no barrier": [0.009, 0, 0.085, 5.0, 18, 170, 1400], "C left in broken ligands by its first dose": [7.1, 7.9, 12, 12, 12, 12, 12], "at_200_°C_where_the_cycles_give_no_growth": {"left_on_each_nm2": {"N*": 7.7, "CCHC*": 4.0, "CH3C*": 0.11}, "most_limiting_step": "C2H2* → C2H2(g), in the dose and purge of NH3. Its barrier on the bare face is 3.15 eV. Made ten times faster both ways, it raises the growth a few cycles later from 0.077 to 0.13, the most of 10 tried that pile up no residue. Over the last 20 of 200 more cycles the mean growth is 0.13 with that haste, and 0.076 without."}}, "optB88-vdW": {"outcomes": {"50 to 175 °C": "no growth of Rh, with solid C favoured", "200 to 650 °C": "unlimited growth, with solid C favoured"}, "°C": [100, 150, 200, 250, 300, 350, 400], "Rh in a cycle": [0, 0.027, 0.18, 4.7, 72, 610, 3100], "Rh from the precursor alone, with no sink for its carbon": [0, 0.0088, 0.18, 4.6, 69, 610, 3100], "Rh from the precursor alone, if its residues can form solids, and its carbon graphite, with no barrier": [0, 0.0099, 4.2, 9.3, 90, 940, 6900], "C left in broken ligands by its first dose": [7.5, 12, 12, 12, 12, 12, 12], "at_175_°C_where_the_cycles_give_no_growth": {"left_on_each_nm2": {"N*": 7.1, "CCHC*": 4.0}, "most_limiting_step": "CHCHC* → CHC* + CH*, in the dose and purge of Rh(CH2CHCH2)(CO)2. Its barrier on the bare face is 1.17 eV. Made ten times faster both ways, it raises the growth a few cycles later from 0.051 to 0.2, the most of 14 tried that pile up no residue. Over the last 20 of 200 more cycles the mean growth is 0.2 with that haste, and 0.05 without."}}, "RPBE": {"outcomes": {"50 to 175 °C": "no growth of Rh, with solid C favoured", "200 to 650 °C": "unlimited growth, with solid C favoured"}, "°C": [100, 150, 200, 250, 300, 350, 400], "Rh in a cycle": [0, 0.024, 0.59, 9.3, 64, 180, 360], "Rh from the precursor alone, with no sink for its carbon": [0, 0.015, 0.54, 9.2, 64, 180, 360], "Rh from the precursor alone, if its residues can form solids, and its carbon graphite, with no barrier": [0, 0.043, 4.3, 22, 390, 9000, 140000], "C left in broken ligands by its first dose": [8.1, 10, 10, 9.8, 8.8, 7.5, 6.5], "at_175_°C_where_the_cycles_give_no_growth": {"left_on_each_nm2": {"CCHC*": 3.6}, "most_limiting_step": "CCHC* → CHC* + C*, in the dose and purge of Rh(CH2CHCH2)(CO)2. Its barrier on the bare face is 1.18 eV. Made ten times faster both ways, it raises the growth a few cycles later from 0.12 to 0.41, the most of 16 tried that pile up no residue. Over the last 20 of 200 more cycles the mean growth is 0.41 with that haste, and 0.12 without."}}, "rev-vdW-DF2, if every adsorbate crowds every other": {"50 to 175 °C": "no growth of Rh, with solid C favoured", "200 to 650 °C": "unlimited growth, with solid C favoured"}}, "one_simulated_cycle": {"about": "Cycle 100 of rev-vdW-DF2's simulation at 225 °C, on each nm². Only the largest amounts are given.", "doses": [{"dose": "Rh(CH2CHCH2)(CO)2", "gases_given_off_less_taken_up": {"CO(g)": 0.51, "C2H2(g)": 0.38, "H2(g)": 0.26, "Rh(CH2CHCH2)(CO)2(g)": -0.26}, "left_after_its_purge": {"N*": 7.1, "CCHC*": 4.0}}, {"dose": "NH3", "gases_given_off_less_taken_up": {"H2(g)": 0.02, "NH3(g)": -0.015}, "left_after_its_purge": {"N*": 7.1, "CCHC*": 4.0}}]}, "simulated_window_up_to_400_°C": {"rev-vdW-DF2": "none", "r²SCAN+rVV10": "none", "optB88-vdW": "none", "RPBE": "none", "agreement": "No functional has one.", "rev-vdW-DF2, if every adsorbate crowds every other": "none"}}